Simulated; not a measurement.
{"formula": "Ca3Cu6Al2", "space_group": "Im-3m", "property": "electric field gradients and quadrupole couplings", "method": {"name": "r²SCAN", "program": "dft", "known_error": "In our tests on 74 crystals, 83 quadrupole couplings of various elements lay typically 10% from the measured ones, and within 25% four times in five, though small ones can be far off."}, "notes": ["The gradients are for atoms at rest. Vzz is the tensor's principal value of largest size. A coupling is the size of eQVzz/h, for the isotope's tabulated quadrupole moment Q (Stone, IAEA, INDC(NDS)-0833, 2021)."], "caution": "Some of these results are doubtful; see the notes after them.", "structure": {"cell": {"a": 9.222}, "sites": [["Ca", "12e", 0.2913, 0, 0], ["Cu", "24h", 0, 0.3277, 0.3277], ["Al", "8c", 0.25, 0.25, 0.25]], "relaxed_in": "r²SCAN", "starting_structure": "a calculated one from the Alexandria database"}, "values": {"sites": {"Ca": {"Vzz_1e21_V_per_m2": 2.74, "asymmetry": 0.0, "isotope": "43Ca", "quadrupole_coupling_size_MHz": 2.7, "highest_NQR_line_MHz": 0.578}, "Cu": {"Vzz_1e21_V_per_m2": 5.23, "asymmetry": 0.07, "Vzz_axis": "along ⟨110⟩", "isotope": "63Cu", "quadrupole_coupling_size_MHz": 27.8, "highest_NQR_line_MHz": 13.9}, "Al": {"Vzz_1e21_V_per_m2": 2.7, "asymmetry": 0.0, "isotope": "27Al", "quadrupole_coupling_size_MHz": 9.58, "highest_NQR_line_MHz": 2.87}}}, "ground_state": {"method": "r²SCAN", "program": "dft", "energy_above_hull_meV_per_atom": 48, "magnetic_order": "none"}, "notes_on_the_results": {"notes": ["Among the atoms of Cu, Vzz lies along 6 different directions.", "By Löwdin's projections, Cu's d orbitals hold 9.75 electrons, and dxy + dx²−y² − (dxz + dyz)/2 − dz² is −0.01, with z along the axis of Vzz. These counts move charge from anions to cations, so they compare only between sites with like neighbours, and to about 0.03 electron. A positive imbalance makes Vzz more positive, but uneven p orbitals, which aren't counted, often outweigh it.", "At Ca and Al, a coarser mesh of k-points may change the gradient by up to a quarter, or by 0.04 × 10²¹ V/m² where it is small."]}, "run_times": {"this_property": ["r²SCAN single point with electric field gradients, 2 runs (22 atoms): 5 s (7×7×7 k-mesh) and 7 s (8×8×8 k-mesh) on 16 vCPUs (AMD EPYC).", "r²SCAN single point (22 atoms, 7×7×7 k-mesh): 8 s on 16 vCPUs (AMD EPYC).", "Together these used 5.3 vCPU-minutes."]}}